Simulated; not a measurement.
{"formula": "Ba2Sc2O5", "space_group": "Pbam", "property": "infrared spectrum", "method": {"name": "r²SCAN, from the harmonic vibrations at Γ and the Born charges", "program": "dft", "known_error": "In our tests of r²SCAN on 200 measured infrared and Raman lines of 41 crystals, half of the frequencies were within 1.6% and nine in ten within 7%, soft ones worst, but no intensity was compared with a measurement."}, "notes": ["By symmetry, the optical modes are 8Ag + 8B1g + 4B2g + 4B3g, seen in Raman spectra alone; 4B1u + 9B2u + 9B3u, seen in infrared spectra alone; and 5Au, seen in neither.", "The lines are at their harmonic, transverse frequencies. Stability away from Γ wasn't calculated. Intensities are areas, averaged over directions and for a mole of the formula as it's written. A relative one has the largest as 100, and is null where symmetry forbids the line. Brackets give the direction of the field that is absorbed. Only the main shares of the kinetic energy are given. A line with no motion named may still stretch bonds.", "The remaining notes are on the crystal's structure and ground state.", "The gap in r²SCAN is typically 20 to 30% too narrow, by our tests."], "caution": "Some of these results are doubtful; see the notes after them.", "values": {"infrared_active_lines": 22, "strongest_line_cm-1": 304, "its_intensity_km_per_mol": 1357, "total_intensity_km_per_mol": 8344, "highest_polar_longitudinal_frequency_cm-1": 730, "lines": [{"frequency_cm-1": 72, "symmetry": "Ag", "relative_intensity": null, "raman_active": true, "kinetic_energy": "Ba 83%"}, {"frequency_cm-1": 77, "symmetry": "B2g", "relative_intensity": null, "raman_active": true, "kinetic_energy": "Ba 83%"}, {"frequency_cm-1": 83, "symmetry": "B2u (∥ b)", "relative_intensity": 0, "raman_active": false, "kinetic_energy": "Ba 90%"}, {"frequency_cm-1": 87, "symmetry": "Au", "relative_intensity": null, "raman_active": false, "kinetic_energy": "Ba 93%"}, {"frequency_cm-1": 94, "symmetry": "B3g", "relative_intensity": null, "raman_active": true, "kinetic_energy": "Ba 100%"}, {"frequency_cm-1": 96, "symmetry": "B1g", "relative_intensity": null, "raman_active": true, "kinetic_energy": "Ba 95%"}, {"frequency_cm-1": 98, "symmetry": "Ag", "relative_intensity": null, "raman_active": true, "kinetic_energy": "Ba 92%"}, {"frequency_cm-1": 100, "symmetry": "B3u (∥ a)", "relative_intensity": 0, "raman_active": false, "kinetic_energy": "Ba 93%"}, {"frequency_cm-1": 121, "symmetry": "B1g", "relative_intensity": null, "raman_active": true, "kinetic_energy": "Ba 98%"}, {"frequency_cm-1": 142, "symmetry": "B2u (∥ b)", "relative_intensity": 30, "raman_active": false, "kinetic_energy": "O 49%, Ba 33%, Sc 19%"}, {"frequency_cm-1": 142, "symmetry": "B3u (∥ a)", "relative_intensity": 36, "raman_active": false, "kinetic_energy": "O 41%, Ba 37%, Sc 22%"}, {"frequency_cm-1": 158, "symmetry": "B1u (∥ c)", "relative_intensity": 21, "raman_active": false, "kinetic_energy": "Ba 38%, O 34%, Sc 28%"}, {"frequency_cm-1": 159, "symmetry": "B2g", "relative_intensity": null, "raman_active": true, "kinetic_energy": "Sc 46%, O 37%, Ba 17%"}, {"frequency_cm-1": 162, "symmetry": "B3u (∥ a)", "relative_intensity": 0, "raman_active": false, "kinetic_energy": "O 90%"}, {"frequency_cm-1": 173, "symmetry": "Ag", "relative_intensity": null, "raman_active": true, "kinetic_energy": "O 71%, Sc 16%"}, {"frequency_cm-1": 180, "symmetry": "Au", "relative_intensity": null, "raman_active": false, "kinetic_energy": "Sc 51%, O 42%"}, {"frequency_cm-1": 194, "symmetry": "B2u (∥ b)", "relative_intensity": 0, "raman_active": false, "kinetic_energy": "O 88%"}, {"frequency_cm-1": 196, "symmetry": "B1g", "relative_intensity": null, "raman_active": true, "kinetic_energy": "Sc 61%, O 38%"}, {"frequency_cm-1": 202, "symmetry": "B3g", "relative_intensity": null, "raman_active": true, "kinetic_energy": "Sc 81%, O 19%"}, {"frequency_cm-1": 205, "symmetry": "Ag", "relative_intensity": null, "raman_active": true, "kinetic_energy": "O 68%, Sc 27%"}, {"frequency_cm-1": 205, "symmetry": "B2u (∥ b)", "relative_intensity": 0, "raman_active": false, "kinetic_energy": "O 68%, Sc 24%"}, {"frequency_cm-1": 232, "symmetry": "B3u (∥ a)", "relative_intensity": 2, "raman_active": false, "kinetic_energy": "O 85%"}, {"frequency_cm-1": 245, "symmetry": "Au", "relative_intensity": null, "raman_active": false, "kinetic_energy": "O 80%, Sc 20%"}, {"frequency_cm-1": 254, "symmetry": "B1g", "relative_intensity": null, "raman_active": true, "kinetic_energy": "O 66%, Sc 33%"}, {"frequency_cm-1": 254, "symmetry": "B3g", "relative_intensity": null, "raman_active": true, "kinetic_energy": "O 98%"}, {"frequency_cm-1": 263, "symmetry": "B3u (∥ a)", "relative_intensity": 18, "raman_active": false, "kinetic_energy": "Sc 51%, O 49%"}, {"frequency_cm-1": 272, "symmetry": "Ag", "relative_intensity": null, "raman_active": true, "kinetic_energy": "O 69%, Sc 29%"}, {"frequency_cm-1": 299, "symmetry": "B1u (∥ c)", "relative_intensity": 1, "raman_active": false, "kinetic_energy": "O 98%"}, {"frequency_cm-1": 301, "symmetry": "B2g", "relative_intensity": null, "raman_active": true, "kinetic_energy": "O 71%, Sc 29%"}, {"frequency_cm-1": 304, "symmetry": "B1u (∥ c)", "relative_intensity": 100, "raman_active": false, "kinetic_energy": "O 61%, Sc 39%"}, {"frequency_cm-1": 306, "symmetry": "B2u (∥ b)", "relative_intensity": 96, "raman_active": false, "kinetic_energy": "O 50%, Sc 49%"}, {"frequency_cm-1": 314, "symmetry": "Au", "relative_intensity": null, "raman_active": false, "kinetic_energy": "O 87%"}, {"frequency_cm-1": 319, "symmetry": "B1g", "relative_intensity": null, "raman_active": true, "kinetic_energy": "O 94%"}, {"frequency_cm-1": 321, "symmetry": "B3u (∥ a)", "relative_intensity": 58, "raman_active": false, "kinetic_energy": "O 56%, Sc 43%"}, {"frequency_cm-1": 362, "symmetry": "Ag", "relative_intensity": null, "raman_active": true, "kinetic_energy": "O 58%, Sc 40%"}, {"frequency_cm-1": 366, "symmetry": "B2u (∥ b)", "relative_intensity": 8, "raman_active": false, "kinetic_energy": "Sc 56%, O 42%"}, {"frequency_cm-1": 379, "symmetry": "Ag", "relative_intensity": null, "raman_active": true, "kinetic_energy": "Sc 49%, O 48%"}, {"frequency_cm-1": 399, "symmetry": "B2u (∥ b)", "relative_intensity": 0, "raman_active": false, "kinetic_energy": "O 98%"}, {"frequency_cm-1": 402, "symmetry": "B1g", "relative_intensity": null, "raman_active": true, "kinetic_energy": "Sc 60%, O 36%"}, {"frequency_cm-1": 412, "symmetry": "B3u (∥ a)", "relative_intensity": 8, "raman_active": false, "kinetic_energy": "O 88%"}, {"frequency_cm-1": 439, "symmetry": "B2g", "relative_intensity": null, "raman_active": true, "kinetic_energy": "O 86%", "motion": "stretches Sc–O"}, {"frequency_cm-1": 439, "symmetry": "B3g", "relative_intensity": null, "raman_active": true, "kinetic_energy": "O 83%, Sc 17%", "motion": "stretches Sc–O"}, {"frequency_cm-1": 445, "symmetry": "B1g", "relative_intensity": null, "raman_active": true, "kinetic_energy": "O 79%, Sc 20%"}, {"frequency_cm-1": 452, "symmetry": "B1u (∥ c)", "relative_intensity": 93, "raman_active": false, "kinetic_energy": "O 89%", "motion": "stretches Sc–O"}, {"frequency_cm-1": 453, "symmetry": "Au", "relative_intensity": null, "raman_active": false, "kinetic_energy": "O 88%", "motion": "stretches Sc–O"}, {"frequency_cm-1": 478, "symmetry": "B2u (∥ b)", "relative_intensity": 52, "raman_active": false, "kinetic_energy": "O 91%", "motion": "stretches Sc–O"}, {"frequency_cm-1": 556, "symmetry": "B3u (∥ a)", "relative_intensity": 70, "raman_active": false, "kinetic_energy": "O 87%", "motion": "stretches Sc–O"}, {"frequency_cm-1": 559, "symmetry": "Ag", "relative_intensity": null, "raman_active": true, "kinetic_energy": "O 78%, Sc 22%", "motion": "stretches Sc–O"}, {"frequency_cm-1": 587, "symmetry": "B3u (∥ a)", "relative_intensity": 0, "raman_active": false, "kinetic_energy": "O 80%, Sc 19%", "motion": "stretches Sc–O"}, {"frequency_cm-1": 699, "symmetry": "B2u (∥ b)", "relative_intensity": 17, "raman_active": false, "kinetic_energy": "O 92%", "motion": "stretches Sc–O"}, {"frequency_cm-1": 725, "symmetry": "B1g", "relative_intensity": null, "raman_active": true, "kinetic_energy": "O 85%", "motion": "stretches Sc–O"}]}, "structure": {"cell": {"a": 5.967, "b": 11.808, "c": 3.996}, "sites": [["Ba", "4g", 0.2344, 0.1264, 0], ["Sc", "4h", 0.2364, 0.8674, 0.5], ["O", "2b", 0, 0, 0.5], ["O", "4g", 0.1928, 0.4013, 0], ["O", "4h", 0.0202, 0.742, 0.5]], "relaxed_in": "r²SCAN", "starting_structure": "a calculated one from the Materials Project"}, "ground_state": {"method": "r²SCAN", "program": "dft", "energy_above_hull_meV_per_atom": 18, "magnetic_order": "none"}, "notes_on_the_results": {"notes": ["The second strongest line, at 306 cm⁻¹, is 96% as strong as the strongest, so a small error could make them change places.", "The Born charges, as means over directions and each element's atoms, are 2.65 for Ba, 3.67 for Sc and −2.53 for O."]}, "run_times": {"this_property": ["r²SCAN DFPT Γ-point phonons, permittivity and Born charges with their ground state (18 atoms, 32 k-points, 32-point k-mesh for the density and further k-points of its own for the field's response): 42 s on 16 vCPUs (AMD EPYC)."]}}